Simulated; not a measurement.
{"material": "La(111) on Ta₂Si(112) (CuAl₂ structure)", "family": "metal films on silicides and a germanide", "design": {"metal": "La(111)", "substrate": "Ta2Si(112)"}, "interface": "La(111) on Ta₂Si(112) (CuAl₂ structure)", "metal_structure": "fcc", "model": "A clean film on a clean face, at 0 K. It is strained to a common cell with at least six of its atoms to a layer, and never to a smaller one or a multiple of that, even where the two lattices match, so it usually meets the face at many different sites. The work of adhesion is the work to part them, or twice the metal's surface energy if that is less. The contact angle follows from it by the Young–Dupré equation.", "method": "r²SCAN+rVV10 with PAW at 450 eV, in the DFT code. The learned potential PET-MAD searched for the face's reconstruction and the film's placing, and DFT relaxed the lowest that it found, with the ceramic's lower half held and the film's outer layers rigid. There is no dipole correction. Each material's crystal and surface energy, and an insulator's band edges, were calculated once beforehand, and aren't among this design's timed runs.", "check_against_measurements": {"summary": "No measurement of wetting was found for these crystals, so the values are unchecked. On insulating oxides and halides, the same method's changes were 0.73 J/m² off, against 0.84 for predicting none.", "properties": {}}, "known_limit": "The work to part is the strained film's, while the metal's surface energy is the unstrained one. The contact angle, the cap on the work of adhesion and any interface energy therefore mix the two, and may be biased where the strain changes the film's area by over 5%, as it does in this cell. The size of that bias wasn't calculated.", "work_of_adhesion_J_per_m2": 1.7, "work_to_part_J_per_m2": 2.87, "work_to_part_before_sides_relax_J_per_m2": 3.28, "work_to_part_by_PET_MAD_J_per_m2": 2.8, "given_back_as_sides_relax_J_per_m2": {"film": 0.29, "ceramic": 0.12}, "contact_angle_degrees": 0, "metal_surface_energy_J_per_m2": 0.85, "ceramic_surface_energy_mean_of_both_faces_J_per_m2": 2.95, "first_layer_above_highest_ceramic_atom_angstrom": 2.18, "first_layer_to_nearest_ceramic_atom": {"La–Ta": {"least_angstrom": 2.98, "mean_angstrom": 3.19, "film_atoms": 7, "film_atoms_near_the_least": 6, "near_means_within_angstrom": 0.35}, "La–Si": {"least_angstrom": 2.9, "mean_angstrom": 3.22, "film_atoms": 7, "film_atoms_near_the_least": 4, "near_means_within_angstrom": 0.35}}, "in_the_top_angstrom_of_a_cell_of_the_bare_face": "4 Ta and 2 Si", "area_angstrom2": 87.5, "film_principal_strains": [0.0277, 0.0268], "angle_as_laid_between_film_shortest_in_plane_bond_and_face_shortest_repeat_degrees": 19.1, "k_mesh": [3, 3, 1], "crystals": ["Ta₂Si is indexed in I4/mcm, with a = 6.153 Å, c = 5.041 Å, as DFT relaxed it. It started from the Materials Project's entry mp-2783, which PET-MAD relaxed first."], "structure_relaxed_by_PET_MAD": {"cell_angstrom": [[-8.702, 5.028, 0.0], [-8.702, -5.028, 0.0], [0.0, 0.0, 29.359]], "elements": ["Ta", "Ta", "Ta", "Ta", "Ta", "Ta", "Si", "Si", "Si", "Si", "Ta", "Ta", "Ta", "Ta", "Si", "Si", "Ta", "Ta", "Ta", "Ta", "Si", "Si", "Ta", "Ta", "Ta", "Ta", "Ta", "Ta", "Si", "Si", "Si", "Si", "Ta", "Ta", "Ta", "Ta", "Ta", "Ta", "Si", "Si", "Ta", "Ta", "Ta", "Ta", "Si", "Si", "Ta", "Ta", "La", "La", "La", "La", "La", "La", "La", "La", "La", "La", "La", "La", "La", "La", "La", "La", "La", "La", "La", "La", "La", "La", "La", "La", "La", "La", "La", "La"], "positions_angstrom": [[-6.525, 0.607, 5.5], [-15.227, 0.607, 5.5], [-9.463, -0.516, 5.949], [-9.463, 4.512, 5.949], [-12.288, -0.515, 5.953], [-3.586, -0.515, 5.953], [-4.317, 1.955, 5.599], [-13.018, 1.955, 5.599], [-8.735, -3.074, 5.601], [-8.735, 1.954, 5.601], [-6.526, 3.147, 6.502], [-6.526, -1.881, 6.502], [-10.878, -3.156, 7.152], [-10.878, 1.872, 7.152], [-8.704, -1.888, 7.974], [-8.704, 3.14, 7.974], [-5.096, 0.658, 7.954], [-13.798, 0.658, 7.954], [-7.957, 0.658, 7.955], [-7.957, -4.37, 7.955], [-13.05, -1.888, 7.974], [-4.348, -1.888, 7.974], [-10.877, -0.586, 8.684], [-2.175, -0.586, 8.684], [-6.532, 3.071, 9.463], [-6.52, -1.959, 9.458], [-9.476, -3.173, 10.167], [-9.477, 1.856, 10.137], [-13.09, -0.631, 10.147], [-4.365, -0.628, 10.15], [-8.661, -0.634, 10.148], [-8.689, 4.412, 10.143], [-3.585, 1.851, 10.162], [-12.266, 1.859, 10.114], [-6.524, 0.667, 10.945], [-15.243, 0.683, 10.943], [-10.864, -0.678, 11.481], [-2.172, -0.681, 11.58], [-8.703, -4.518, 12.587], [-8.738, 0.6, 12.465], [-13.714, -1.949, 12.332], [-5.132, -1.971, 12.226], [-7.838, 3.052, 12.17], [-8.056, -1.98, 12.325], [-4.367, 0.552, 12.502], [-13.014, 0.558, 12.371], [-10.904, -3.09, 12.785], [-10.912, 1.946, 12.734], [-15.34, 4.991, 14.472], [-11.96, 4.004, 14.904], [-17.28, 8.014, 15.035], [-13.11, 7.402, 15.476], [-17.898, 1.861, 15.503], [-23.652, 5.837, 14.498], [-19.648, 4.752, 14.678], [-16.818, 6.036, 17.84], [-13.117, 5.371, 18.063], [-9.37, 4.696, 17.896], [-14.5, 9.132, 17.829], [-19.386, 3.343, 18.297], [-15.359, 2.663, 18.013], [-20.519, 6.71, 17.827], [-18.812, 5.477, 20.839], [-15.083, 4.758, 20.839], [-11.354, 4.04, 20.839], [-7.625, 3.322, 20.839], [-21.299, 2.603, 20.839], [-17.569, 1.885, 20.839], [-13.84, 1.167, 20.839], [-15.498, 2.603, 23.858], [-11.768, 1.885, 23.858], [-16.741, 6.195, 23.858], [-13.011, 5.476, 23.858], [-17.984, -0.27, 23.858], [-22.956, 4.04, 23.858], [-19.227, 3.322, 23.858]]}, "structure_relaxed_by_DFT": {"cell_angstrom": [[-8.702, 5.028, 0.0], [-8.702, -5.028, 0.0], [0.0, 0.0, 29.359]], "elements": ["Ta", "Ta", "Ta", "Ta", "Ta", "Ta", "Si", "Si", "Si", "Si", "Ta", "Ta", "Ta", "Ta", "Si", "Si", "Ta", "Ta", "Ta", "Ta", "Si", "Si", "Ta", "Ta", "Ta", "Ta", "Ta", "Ta", "Si", "Si", "Si", "Si", "Ta", "Ta", "Ta", "Ta", "Ta", "Ta", "Si", "Si", "Ta", "Ta", "Ta", "Ta", "Si", "Si", "Ta", "Ta", "La", "La", "La", "La", "La", "La", "La", "La", "La", "La", "La", "La", "La", "La", "La", "La", "La", "La", "La", "La", "La", "La", "La", "La", "La", "La", "La", "La"], "positions_angstrom": [[-6.525, 0.607, 5.5], [-15.227, 0.607, 5.5], [-9.463, -0.516, 5.949], [-9.463, 4.512, 5.949], [-12.288, -0.515, 5.953], [-3.586, -0.515, 5.953], [-4.317, 1.955, 5.599], [-13.018, 1.955, 5.599], [-8.735, -3.074, 5.601], [-8.735, 1.954, 5.601], [-6.526, 3.147, 6.502], [-6.526, -1.881, 6.502], [-10.878, -3.156, 7.152], [-10.878, 1.872, 7.152], [-8.704, -1.888, 7.974], [-8.704, 3.14, 7.974], [-5.096, 0.658, 7.954], [-13.798, 0.658, 7.954], [-7.957, 0.658, 7.955], [-7.957, -4.37, 7.955], [-13.05, -1.888, 7.974], [-4.348, -1.888, 7.974], [-10.877, -0.586, 8.684], [-2.175, -0.586, 8.684], [-6.532, 3.109, 9.47], [-6.518, -1.932, 9.469], [-9.438, -3.165, 10.184], [-9.448, 1.867, 10.148], [-13.082, -0.609, 10.147], [-4.359, -0.615, 10.163], [-8.669, -0.621, 10.143], [-8.703, 4.417, 10.152], [-3.607, 1.866, 10.167], [-12.292, 1.876, 10.12], [-6.538, 0.651, 10.932], [-15.255, 0.674, 10.939], [-10.859, -0.642, 11.482], [-2.181, -0.627, 11.601], [-8.705, -4.465, 12.63], [-8.725, 0.635, 12.489], [-13.714, -1.901, 12.313], [-5.094, -1.928, 12.254], [-7.819, 3.096, 12.17], [-8.002, -1.929, 12.284], [-4.4, 0.6, 12.52], [-13.009, 0.592, 12.385], [-10.936, -3.006, 12.791], [-10.908, 2.009, 12.732], [-15.378, 4.964, 14.57], [-11.858, 4.256, 14.92], [-17.374, 8.142, 15.07], [-13.298, 7.66, 15.439], [-18.015, 1.95, 15.601], [-23.633, 5.942, 14.531], [-19.602, 4.785, 14.687], [-16.826, 6.106, 17.861], [-13.149, 5.57, 18.061], [-9.428, 4.771, 18.117], [-14.53, 9.227, 17.982], [-19.432, 3.545, 18.225], [-15.412, 2.748, 18.098], [-20.549, 6.902, 17.751], [-18.759, 5.482, 21.046], [-15.03, 4.764, 21.046], [-11.301, 4.045, 21.046], [-7.571, 3.327, 21.046], [-21.246, 2.609, 21.046], [-17.516, 1.89, 21.046], [-13.787, 1.172, 21.046], [-15.444, 2.609, 24.066], [-11.715, 1.89, 24.066], [-16.687, 6.2, 24.066], [-12.958, 5.482, 24.066], [-17.93, -0.264, 24.066], [-22.903, 4.045, 24.066], [-19.174, 3.327, 24.066]]}, "work_of_adhesion_is_capped": "The calculated work to part is larger than the metal's own work of cohesion, so the work of adhesion is the latter. The work to part is the interface's, and a margin of under about 0.1 J/m² doesn't settle which would break first.", "notes_on_the_results": {"warnings": ["Relaxed from where they part, the two sides would give 2.96 J/m². The work to part is less, since a side lies lower when it's relaxed as it was first made."]}, "run_times": ["search of a film's placings with PET-MAD (76 atoms): 80 s on 16 vCPUs (AMD EPYC).", "r²SCAN+rVV10 relaxation of a slab, 5 runs (28 to 76 atoms): 48 to 348 s each on 16 vCPUs (AMD EPYC, Intel Xeon)."]}